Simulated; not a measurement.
{"formula": "MnIn2F4", "space_group": "I4/mmm", "property": "lattice thermal conductivity", "of": {"temperature_K": 300}, "method": {"name": "harmonic phonons by finite displacements in r²SCAN+U", "program": "Our DFT code for the forces and phonopy 4.13 for the interpolation, with our own scripts for the force constants and sums", "known_error": "In our tests of r²SCAN, 11 of 136 crystals with a measured structure had an imaginary mode, and in 7 crystals whose lowest mode was at 20i to 73i cm⁻¹, VASP's lay within 9 cm⁻¹ of it."}, "notes": ["Its magnetic state has less symmetry than its space group, as has any distortion that comes with it, which can split modes, and where it makes two kinds of one named point, the softer is listed.", "Wavevectors q are in the reciprocal axes of the conventional cell.", "The remaining notes are on the crystal's structure and ground state.", "In our tests on five chlorides and bromides, the gap in r²SCAN with a U was up to 1.5 eV too narrow. We have tested no fluoride, whose gap may be several eV too narrow.", "r²SCAN+U can choose the wrong magnetic order, or give one to a crystal that really has none."], "structure": {"cell": {"a": 4.216, "c": 13.599}, "sites": [["Mn", "2a", 0, 0, 0], ["In", "4e", 0, 0, 0.3468], ["F", "4c", 0, 0.5, 0], ["F", "4e", 0, 0, 0.1556]], "relaxed_in": "r²SCAN+U (U = 1.7 eV on Mn)", "starting_structure": "a calculated one from the Alexandria database"}, "values": {"conductivity_W_per_m_K": null}, "ground_state": {"method": "r²SCAN+U", "program": "our DFT code", "energy_above_hull_meV_per_atom": 126, "magnetic_order": "antiferromagnetic"}, "notes_on_the_results": {"notes": ["No conductivity was calculated, since the Boltzmann equation needs every phonon to be real.", "There are imaginary modes at 5 of the 5 wavevectors that were calculated. The lowest calculated mode is 112i cm⁻¹ at q = (1/2, 1/2, 0). It has 91% of its kinetic energy on F, and moves the atoms mostly perpendicular to c. F moves furthest. So the crystal would distort at 0 K, unless zero-point motion prevents it. Heat can make such a structure stable, which harmonic phonons can't show."]}, "run_times": {"this_property": ["Our DFT code, r²SCAN+U single point, 36 runs (spin-polarised): from 14 s (14 atoms, 128 k-points) to 1.7 min (28 atoms, 64 k-points) on 16 vCPUs, summing to 17 min.", "Our DFT code, PBEsol+U single point (14 atoms, 36 k-points, spin-polarised): 12 s on 4 vCPUs (Intel Xeon).", "Our DFT code, PBEsol+U relaxation (14 atoms, 36 k-points, spin-polarised, 7 steps): 30 s on 4 vCPUs (Intel Xeon).", "Our DFT code, PBEsol+U relaxation (14 atoms, 200 k-points, spin-polarised, 2 steps): 11 s on 16 vCPUs (AMD EPYC).", "Our DFT code, PBEsol+U single point with band energies, 3 runs (14 atoms, 200 k-points, spin-polarised): from 10 s (bands at 46 k-points) to 15 s (bands at 60 k-points) on 16 vCPUs (AMD EPYC), summing to 39 s.", "Our DFT code, PBEsol+U single point with band energies (14 atoms, 200 k-points, bands at 12 k-points, spin-polarised): 34 s on 4 vCPUs (Intel Xeon).", "Our DFT code, PBEsol+U DFPT permittivity and Born charges with their ground state (14 atoms, 72 k-points, further k-points of its own for the field's response, spin-polarised): 33 s on 16 vCPUs (AMD EPYC).", "phonopy, phonon spectrum and thermal properties from given force constants (7 atoms): 2 s on 4 vCPUs (AMD EPYC).", "phonopy, phonon density of states from given force constants (7 atoms): 2 s on 4 vCPUs (AMD EPYC).", "Together these used 5.1 vCPU-hours."]}}